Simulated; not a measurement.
{"formula": "Ca3RuN3", "space_group": "Cmcm", "property": "electric field gradients and quadrupole couplings", "method": {"name": "r²SCAN", "program": "dft", "known_error": "In our tests on 74 crystals, none a known magnet or with a U, 83 quadrupole couplings lay typically 10% from the measured ones, but small ones can be far off, and in four salts with nearly degenerate d orbitals Fe's Mössbauer splittings were mostly 1.6 to 3 times too large."}, "notes": ["The gradients are for atoms at rest. Vzz is the tensor's principal value of largest size. A coupling is the size of eQVzz/h, for the isotope's tabulated quadrupole moment Q (Stone, IAEA, INDC(NDS)-0833, 2021). A site's number counts its element's sites in the structure's order.", "The gradients are those of the magnetic state, whose order, uneven filling of the orbitals or slight distortion can give a site a gradient or an asymmetry that the structure's symmetry forbids. Where it makes a site's atoms differ, the largest is given. An NQR line leaves out the hyperfine field of that order, which would split it.", "The remaining notes are on the crystal's structure and ground state.", "r²SCAN can choose the wrong magnetic order, or give one to a crystal that really has none."], "caution": "The crystal's structure or ground state is in some doubt; see the notes after the results.", "values": {"sites": {"Ca1": {"Vzz_1e21_V_per_m2": -4.14, "asymmetry": 0.33, "isotope": "43Ca", "quadrupole_coupling_size_MHz": 4.08, "highest_NQR_line_MHz": 0.865}, "Ca2": {"Vzz_1e21_V_per_m2": -3.22, "asymmetry": 0.49, "isotope": "43Ca", "quadrupole_coupling_size_MHz": 3.18, "highest_NQR_line_MHz": 0.663}, "Ru": {"Vzz_1e21_V_per_m2": -6.06, "asymmetry": 0.3, "isotope": "101Ru", "quadrupole_coupling_size_MHz": 67.4, "highest_NQR_line_MHz": 19.9}, "N1": {"Vzz_1e21_V_per_m2": -3.42, "asymmetry": 0.77, "Vzz_axis": "along c", "isotope": "14N", "quadrupole_coupling_size_MHz": 1.69, "highest_NQR_line_MHz": 1.59}, "N2": {"Vzz_1e21_V_per_m2": 2.34, "asymmetry": 0.07, "Vzz_axis": "at 57° to its shortest bond (to Ru)", "isotope": "14N", "quadrupole_coupling_size_MHz": 1.15, "highest_NQR_line_MHz": 0.888}}}, "structure": {"cell": {"a": 8.51, "b": 10.323, "c": 4.983}, "sites": [["Ca", "4c", 0, 0.1058, 0.25], ["Ca", "8g", 0.2157, 0.3831, 0.25], ["Ru", "4c", 0, 0.6907, 0.25], ["N", "4c", 0, 0.8779, 0.25], ["N", "8g", 0.2031, 0.6232, 0.25]], "relaxed_in": "r²SCAN", "starting_structure": "a calculated one from the Alexandria database"}, "ground_state": {"method": "r²SCAN", "program": "dft", "energy_above_hull_meV_per_atom": 0, "magnetic_order": "antiferromagnetic"}, "notes_on_the_results": {"notes": ["By Löwdin's projections, N1's p orbital along the axis of Vzz holds 1.53 electrons, and the two across it 1.35 each on average; N2's p orbital along the axis of Vzz holds 1.35 electrons, and the two across it 1.43 each on average. These counts move charge from anions to cations, so they compare only between sites with like neighbours, and to about 0.03 electron. In our tests an imbalance of under 0.2 electron followed the gradient poorly.", "The remaining notes are on the crystal's structure and ground state.", "Learned potentials relaxed some other structures of this formula and put them higher, and DFT didn't calculate them, so one may still be lower.", "Calculated moments can open a gap as narrow as this crystal's in one that is really a metal, as r²SCAN's do in TaSe₂, though a real gap may also be wider.", "The ground state leaves out spin–orbit coupling, which is strong on Ru, and can change or remove the moments, and with them the order and any gap."]}, "run_times": {"this_property": ["r²SCAN single point with electric field gradients, 2 runs (14 atoms, spin-polarised): 53 s (432 k-points) and 1.7 min (896 k-points) on 16 vCPUs (AMD EPYC).", "r²SCAN single point (14 atoms, 432 k-points, spin-polarised): 68 s on 16 vCPUs (AMD EPYC).", "Together these used 59 vCPU-minutes."]}}